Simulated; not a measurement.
{"formula": "CuHgPdO4", "space_group": "Imma", "property": "band gap", "method": {"name": "HSE06, without phonons or spin–orbit coupling, but for the values that name the coupling", "program": "dft", "known_error": "In our tests on nine magnetic oxides of copper, HSE06's gap was always wider than the measured one, by 1.4 eV on average."}, "notes": ["Whether the gap is direct is judged in the zone of the magnetic cell, which is twice as large as the crystal's primitive cell and folds its bands.", "That is with the moments along c, and is only an estimate, since a magnet's band edges may be other states in the two methods.", "The remaining notes are on the crystal's structure and ground state.", "r²SCAN binds monovalent Cu in oxides too weakly against divalent Cu and the metal, by about 0.1 eV for each Cu atom in our test against measurement. So it makes Cu₂O unstable against CuO and Cu, though the real one is stable.", "r²SCAN can choose the wrong magnetic order, or give one to a crystal that really has none."], "structure": {"cell": {"a": 5.717, "b": 6.162, "c": 9.777}, "sites": [["Cu", "4c", 0.25, 0.25, 0.25], ["Hg", "4e", 0, 0.25, 0.6627], ["Pd", "4a", 0, 0, 0], ["O", "8h", 0, 0.0432, 0.2047], ["O", "8i", 0.226, 0.25, 0.9993]], "relaxed_in": "r²SCAN", "starting_structure": "a calculated one from the Alexandria database"}, "values": {"band_gap_eV": 1.72, "gap_type": "indirect", "least_direct_gap_eV": 2.0, "band_gap_with_spin_orbit_eV": 1.73, "sizes_of_the_largest_moments_within_atomic_spheres_μB": {"Cu": 0.73, "O": 0.12}}, "ground_state": {"method": "r²SCAN", "program": "dft", "energy_above_hull_meV_per_atom": 20, "band_gap_eV": 0.37, "band_gap_with_spin_orbit_eV": 0.37, "magnetic_order": "antiferromagnetic"}, "notes_on_the_results": {"notes": ["The gap with spin–orbit coupling is HSE06's, plus the 0.01 eV that the coupling adds to the gap in r²SCAN on this structure."]}, "run_times": {"this_property": ["HSE06 single point with band energies (28 atoms, 30 k-points, bands at 7 k-points, spin-polarised): 2.8 min on 16 vCPUs (Intel Xeon)."]}}